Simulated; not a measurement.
{"formula": "Cs2K2TiO4", "space_group": "I-42m", "property": "Bader charges", "method": {"name": "r²SCAN+rVV10, with Bader's analysis of the density", "program": "our DFT code", "known_error": "In our tests on over 100 crystals, our DFT code's and VASP's mean charges of an element differed by 0.01 e in the median, and by about 0.3 e at most, in perchlorates, where our DFT code's match a calculation with all the electrons."}, "notes": ["A Bader charge is not an oxidation state: in a salt it's usually smaller, and in an alloy it also counts how the atoms share the space.", "Our own script averages the atoms' charges, and gives any maximum of the density on a bond between two like atoms of a non-metal or metalloid to those atoms.", "The remaining notes are on the crystal's structure and ground state.", "In a wide-gap oxide of Ti, V, Nb, Ta, Mo or W, the gap in r²SCAN+rVV10 is typically 0 to 15% below the measured edge of absorption, by our tests."], "values": {"mean_charges_e": {"Cs": 0.82, "K": 0.81, "Ti": 2.12, "O": -1.35}, "mean_basin_volumes_Å3": {"Cs": 41.1, "K": 21.0, "Ti": 8.7, "O": 21.5}}, "structure": {"cell": {"a": 6.395, "c": 11.274}, "sites": [["Cs", "4e", 0, 0, 0.3111], ["K", "4c", 0, 0.5, 0], ["Ti", "2a", 0, 0, 0], ["O", "8i", 0.1655, 0.1655, 0.0934]], "relaxed_in": "r²SCAN+rVV10", "starting_structure": "a calculated one, made by putting other elements into a structure from the Materials Project or the Crystallography Open Database and relaxing it with the learned potential PET-OMat"}, "ground_state": {"method": "r²SCAN+rVV10", "program": "our DFT code", "energy_above_hull_meV_per_atom": 76, "magnetic_order": "none"}, "notes_on_the_results": {"notes": ["The basins leave out 5% of the cell, where the density is under 0.001 electrons per bohr³."]}, "run_times": {"this_property": ["Our DFT code, r²SCAN+rVV10 single point with Bader charges (9 atoms, 200 k-points): 36 s on 4 vCPUs (Intel Xeon)."]}}